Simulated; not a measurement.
{"formula": "Sr3Ga3Ge2NbO14", "space_group": "P321", "property": "band gap under pressure", "method": {"name": "r²SCAN, from cells of slightly less and more volume with the shape and atoms relaxed, at 0 K", "program": "dft", "known_error": "In our tests of r²SCAN on nine mostly stiff crystals without moments, the gap's dE/d ln V was on average 1.0 eV from the measured one and its dE/dP 7 meV per GPa, though a soft crystal's error per GPa can be many times that."}, "notes": ["The remaining notes are on the crystal's structure and ground state.", "In a wide-gap oxide of Ti, V, Nb, Ta, Mo or W, the gap in r²SCAN is typically 0 to 15% below the measured edge of absorption, by our tests."], "structure": {"cell": {"a": 8.39, "c": 5.12}, "sites": [["Sr", "3e", 0.4246, 0, 0], ["Ga", "3f", 0.7519, 0, 0.5], ["Ge", "2d", "1/3", "2/3", 0.4686], ["Nb", "1a", 0, 0, 0], ["O", "2d", "1/3", "2/3", 0.8034], ["O", "6g", 0.0897, 0.2183, 0.7666], ["O", "6g", 0.1586, 0.695, 0.3201]], "relaxed_in": "r²SCAN", "starting_structure": "a calculated one from the Materials Cloud three-dimensional crystals database, as copied in the data set Massive Atomic Diversity"}, "values": {"gap_slope_with_pressure_meV_per_GPa": 29.9, "gap_slope_with_log_volume_eV": -2.99, "least_direct_gap_slope_with_log_volume_eV": -2.38, "hydrostatic_bulk_modulus_GPa": 99.9}, "ground_state": {"method": "r²SCAN", "program": "dft", "energy_above_hull_meV_per_atom": 0, "band_gap_eV": 4.05, "magnetic_order": "none"}, "notes_on_the_results": {"notes": ["With 2% less and more volume (steps of 0.02 in ln V), and the shape and atoms relaxed, the pressure changes by +2.09 and −1.91 GPa, which is a bulk modulus of 99.9 GPa. Each 1% of volume changes a by 0.39% and c by 0.22%.", "The r²SCAN gap changes by +58 meV when squeezed and by −62 meV when stretched, so dE/d ln V is −2.99 eV and dE/dP is 29.9 meV per GPa.", "The least direct gap changes by +44 meV when squeezed and by −51 meV when stretched, so its dE/d ln V is −2.38 eV and its dE/dP is 23.8 meV per GPa."]}, "run_times": {"this_property": ["r²SCAN relaxation in a fixed cell, 5 runs (23 atoms, 180 k-points): from 25 s (2 steps) to 70 s (5 steps) on 16 vCPUs (AMD EPYC), summing to 3.9 min.", "r²SCAN single point with band energies, 3 runs (23 atoms, 36 k-points, bands at 16 k-points): 29 to 32 s each on 4 vCPUs (AMD EPYC), summing to 90 s.", "Together these used 68 vCPU-minutes."]}}